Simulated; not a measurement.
{"formula": "Ca3InGa3", "space_group": "C2/m", "property": "Bader charges", "method": {"name": "r²SCAN, with Bader's analysis of the density", "program": "our DFT code", "known_error": "In our tests on over 100 crystals, our DFT code's and VASP's mean charges of an element differed by 0.01 e in the median, and by about 0.3 e at most, in perchlorates, where our DFT code's match a calculation with all the electrons."}, "notes": ["Sites are numbered by element in the order of the structure's list, and are given only where an element's atoms differ by 0.05 e or more.", "A Bader charge is not an oxidation state: in a salt it's usually smaller, and in an alloy it also counts how the atoms share the space.", "Our own script averages the atoms' charges, and gives any maximum of the density on a bond between two like atoms of a non-metal or metalloid to those atoms.", "Electrons between the atoms, as in an electride, count as an atom's unless the density has a maximum there."], "values": {"mean_charges_e": {"Ca": 1.35, "In": -0.57, "Ga": -1.16}, "charges_of_unlike_sites_e": {"Ga1": -0.73, "Ga2": -1.39, "Ga3": -1.36}, "mean_basin_volumes_Å3": {"Ca": 16.0, "In": 30.1, "Ga": 33.2}}, "structure": {"cell": {"a": 11.24, "b": 4.547, "c": 14.817, "beta": 110.28}, "sites": [["Ca", "4i", 0.0255, 0, 0.3755], ["Ca", "4i", 0.1076, 0, 0.925], ["Ca", "4i", 0.2385, 0, 0.2204], ["In", "4i", 0.2602, 0, 0.6058], ["Ga", "4i", 0.3793, 0, 0.4596], ["Ga", "4i", 0.3993, 0, 0.9255], ["Ga", "4i", 0.4689, 0, 0.7767]], "relaxed_in": "r²SCAN", "starting_structure": "a calculated one from the Alexandria database"}, "ground_state": {"method": "r²SCAN", "program": "our DFT code", "energy_above_hull_meV_per_atom": 36, "magnetic_order": "none"}, "run_times": {"this_property": ["Our DFT code, r²SCAN single point with Bader charges (14 atoms, 288 k-points): 17 s on 16 vCPUs (AMD EPYC)."]}}